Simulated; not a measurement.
{"formula": "NaIn(TeO3)2", "space_group": "Pbca", "property": "a calculation that gave no result", "of": "relaxed structure and ground state", "method": {"name": "HSE06", "program": "VASP 6.6.1", "in_general": "The crystal is relaxed with density functional theory in VASP, a plane-wave PAW code, using HSE06, a hybrid functional with a quarter of exact exchange at short range, with spin. DFT starts from a learned potential's guess (PET-MAD or PET-OMat) where that lies near the starting structure, and from the starting structure too where the guess goes far. A few collinear magnetic orders are tried wherever a moment survives, and the relaxation keeps the starting symmetry unless such an order lowers it. All this is at 0 K, for perfectly ordered crystals, without zero-point energy, spin–orbit coupling, a Hubbard U or long-range dispersion forces. VASP gives the energies, forces and stresses, and our own optimiser moves the atoms and the cell, with the stress corrected for the finite cutoff."}, "notes": ["Its times may leave out other runs that it had begun."], "structure": {"relaxed_in": null, "starting_structure": "a measured one from the Crystallography Open Database", "before_relaxation": {"space_group": "Pbca", "cell": {"a": 8.265, "b": 13.568, "c": 10.673}, "sites": [["Na", "8c", 0.1225, 0.145, 0.2648], ["In", "8c", 0.2052, 0.013, 0.0023], ["Te", "8c", 0.0307, 0.0799, 0.7187], ["Te", "8c", 0.1513, 0.7446, 0.0192], ["O", "8c", 0.0008, 0.5136, 0.6263], ["O", "8c", 0.1062, 0.7336, 0.6857], ["O", "8c", 0.1076, 0.533, 0.1338], ["O", "8c", 0.1596, 0.1678, 0.0417], ["O", "8c", 0.1824, 0.5548, 0.8313], ["O", "8c", 0.2391, 0.139, 0.4761]]}}, "notes_on_the_results": {"notes": ["The cell is over our size limit for HSE06 in VASP, which counts its volume, electrons and k-points."]}, "run_times": {"this_calculation": ["The learned potential PET-MAD, first guess at the structure, which DFT may not use (80 atoms): 17 s on 4 vCPUs (AMD EPYC).", "VASP, r²SCAN single point, 2 runs (80 atoms): 44 min (24 k-points) and 48 min (8 k-points, spin-polarised, light settings) on 16 vCPUs (AMD EPYC).", "The learned potential PET-OMat, finite-difference Hessian to precondition DFT's relaxation (80 atoms): 15 s on 4 vCPUs (Intel Xeon).", "VASP, r²SCAN relaxation (80 atoms, 8 k-points, 5 steps): 2.2 h on 32 vCPUs (Intel Xeon).", "Together these used 96 vCPU-hours."]}}